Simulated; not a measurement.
{"formula": "Si5O(PO4)6", "space_group": "R-3", "property": "vacancy", "of": {"defect": "P vacancy", "charge": 0}, "method": {"name": "r²SCAN supercell, relaxed in a fixed cell", "program": "dft", "known_error": "In 25 pure metals the vacancy's energy was 0.3 eV from the measured one on average and up to 1.1 eV off, and five vacancies other than O's in compounds with a gap were 0.2 to 1.1 eV too low; no alloy or metallic compound was checked, and of magnetic compounds only two oxides, whose O vacancies were 0.3 and 0.9 eV too high."}, "notes": ["It is in a supercell of 108 atoms that repeats every 9.3 Å.", "In the compound the chemical potential of P is at most its element's, and wherever it is lower, the vacancy costs less by as much.", "Only the neutral defect was calculated, though in a crystal with a gap a charged one may cost less.", "The remaining notes are on the crystal's structure and ground state.", "The gap in r²SCAN is typically 20 to 30% too narrow, by our tests."], "values": {"formation_energy_with_its_atom_put_in_its_element_eV": 13.19, "the_same_with_no_atom_moved_eV": 16.19, "element_as": "black P (space group Cmce; measured enthalpies usually start from red P or else from white P, which lies higher)", "change_of_net_moment_muB": 1.0}, "structure": {"cell": {"a": 7.868, "c": 24.196}, "sites": [["Si", "3a", 0, 0, 0], ["Si", "6c", 0, 0, 0.1799], ["Si", "6c", 0, 0, 0.4342], ["P", "18f", 0.0191, 0.2856, 0.9075], ["O", "3b", 0, 0, 0.5], ["O", "18f", 0.0206, 0.8188, 0.4101], ["O", "18f", 0.0647, 0.2092, 0.9593], ["O", "18f", 0.0804, 0.8742, 0.7783], ["O", "18f", 0.0828, 0.87, 0.1374]], "relaxed_in": "r²SCAN", "starting_structure": "a calculated one from the Materials Project"}, "ground_state": {"method": "r²SCAN", "program": "dft", "energy_above_hull_meV_per_atom": 0, "magnetic_order": "none"}, "notes_on_the_results": {"notes": ["Relaxing moves the nearest atoms: 4 O by between 1.22 Å inwards and 0.37 Å outwards. That counts only the distance from the site, and the whole move is up to 1.63 Å. The distances that shorten by 0.4 Å or more, to under 3.6 Å, are 1 O–O from 2.43 to 1.36 Å, 1 O–O from 2.55 to 1.44 Å, 1 O–Si from 3.67 to 2.81 Å, 1 O–Si from 4.15 to 2.97 Å, 1 O–Si from 3.99 to 3.15 Å, 1 O–O from 4.66 to 3.08 Å and 4 more, which may include new bonds.", "The crystal's gap in r²SCAN is 6.69 eV, and the vacancy leaves 2.0 electrons in it, about 0.8 eV above the valence band, and 2.0 electrons in it, about 1.3 eV above the valence band, and 1.0 empty states in it, about 2.8 eV above the valence band, and 2.0 empty states in it, about 5.9 eV above the valence band. Further filled levels lie up to about 0.3 eV above the valence band.", "A learned potential (PET-OMat) gave DFT its first guess. It also pushed the atoms around this vacancy to look for other minima, and the lowest that it reached in that way led DFT to a higher form. Ten further starting structures for DFT had a new bond or two between the vacancy's anions, or one anion moved into the empty site. One of the first kind gave the lowest form. Also relaxed: the same site from a pushed guess, 0.04 eV higher (its largest move is O's 1.52 Å, its shortest new contact is O–O at 1.37 Å and its highest filled level lies about 1.5 eV above the valence band); the same site from a starting structure with an anion in the empty site, 0.40 eV higher (its largest move is O's 1.80 Å, its shortest new contact is O–O at 1.37 Å and its highest filled level lies about 1.7 eV above the valence band); the same site from a starting structure with bonded anions, 0.44 eV higher (its largest move is O's 1.46 Å, its shortest new contact is O–O at 1.33 Å and its highest filled level lies about 1.7 eV above the valence band); the same site from the undistorted crystal, 0.58 eV higher; the same site from a starting structure with bonded anions, 0.76 eV higher; the same site from a starting structure with bonded anions, 0.88 eV higher; the same site from a starting structure with bonded anions, 1.19 eV higher; the same site from a starting structure with bonded anions, 1.44 eV higher; the same site from a starting structure with an anion in the empty site, 2.67 eV higher."]}, "run_times": {"this_property": ["The learned potential PET-OMat, relaxations of a supercell with a vacancy (107 atoms, 1 defect position): 2.8 min on 16 vCPUs (Intel Xeon).", "r²SCAN relaxation in a fixed cell, 25 runs (6 k-points): from 30 s (107 atoms, 7 steps) to 2.9 min (107 atoms, spin-polarised, 13 steps) on 16 vCPUs, summing to 40 min.", "r²SCAN single point, 27 runs (107 atoms, spin-polarised): from 28 s (6 k-points) to 2.4 min (12 k-points) on 16 vCPUs, summing to 26 min.", "r²SCAN single point, 2 runs (36 atoms): 40 s (18 k-points) and 50 s (36 k-points) on 4 vCPUs (Intel Xeon).", "Together these used 18 vCPU-hours.", "Its runs, timed or not, include those on the perfect crystal, but not any shared ones behind its element's energy."]}}